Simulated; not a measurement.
{"formula": "LiY2Si2", "space_group": "P4/mbm", "property": "electric field gradients and quadrupole couplings", "method": {"name": "r²SCAN", "program": "dft", "known_error": "These runs use the DFT code's usual PAW data, as the ground state did."}, "notes": ["The gradients are for atoms at rest. Vzz is the tensor's principal value of largest size. A coupling is the size of eQVzz/h, for the isotope's tabulated quadrupole moment Q (Stone, IAEA, INDC(NDS)-0833, 2021).", "The gradients are those of the magnetic state, whose order, uneven filling of the orbitals or slight distortion can give a site a gradient or an asymmetry that the structure's symmetry forbids. Where it makes a site's atoms differ, the largest is given. An NQR line leaves out the hyperfine field of that order, which would split it."], "caution": "Some of these results are doubtful; see the notes after them.", "structure": {"cell": {"a": 7.215, "c": 4.147}, "sites": [["Li", "2a", 0, 0, 0], ["Y", "4h", 0.1787, 0.6787, 0.5], ["Si", "4g", 0.3825, 0.8825, 0]], "relaxed_in": "r²SCAN", "starting_structure": "a calculated one from the Materials Project"}, "values": {"sites": {"Li": {"Vzz_1e21_V_per_m2": 0.08, "asymmetry": 0.0, "Vzz_axis": "along c", "isotope": "7Li", "quadrupole_coupling_size_MHz": 0.074, "highest_NQR_line_MHz": 0.037}, "Y": {"Vzz_1e21_V_per_m2": 6.16, "asymmetry": 0.53}, "Si": {"Vzz_1e21_V_per_m2": -2.32, "asymmetry": 0.97}}}, "ground_state": {"method": "r²SCAN", "program": "dft", "energy_above_hull_meV_per_atom": 53, "magnetic_order": "ferromagnetic"}, "notes_on_the_results": {"notes": ["At Y and Si, a coarser mesh of k-points may change the gradient by up to a quarter, or by 0.04 × 10²¹ V/m² where it is small.", "Where the asymmetry is near 1, Vzz's sign and axis say little.", "The remaining notes are on the crystal's structure and ground state.", "DFT often gives a metal weak moments that the real one lacks, so this one's may not be real."]}, "run_times": {"this_property": ["r²SCAN single point with electric field gradients (10 atoms, 1,792 k-points, spin-polarised): 2.9 min on 4 vCPUs (Intel Xeon).", "r²SCAN single point with electric field gradients on a coarser k-mesh as a check (10 atoms, 882 k-points, spin-polarised): 1.8 min on 4 vCPUs (Intel Xeon).", "Together these used 19 vCPU-minutes."]}}